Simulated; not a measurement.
{"formula": "CdIn4P4Se", "space_group": "R3m", "property": "Seebeck coefficient against doping and temperature", "of": {"carriers": "electrons"}, "method": {"name": "Boltzmann equation at a constant relaxation time, on r²SCAN's bands with spin–orbit coupling and without rVV10", "program": "The DFT code and BoltzTraP2 26.3.1", "known_error": "In our tests on 18 doped crystals with gaps under 1 eV in r²SCAN, it missed 76 measured coefficients by 24 μV/K in the median, and nine in ten by under 100. Our checks add no k-points between the lines that a note describes, so a value can occasionally be off by several times what they show, above all where many bands cross near an edge, as in a supercell."}, "notes": ["Each mass is that of one parabolic band with as many electrons and the same conductivity or Seebeck coefficient.", "The values without an axis are for grains of all orientations side by side.", "While one sign of carrier conducts, the coefficient depends on how the relaxation time changes with energy, and not on its length. The second set of values has scattering in proportion to the density of states, which in doped crystals missed measurements by more, nearly always falling short, and sometimes had the wrong sign.", "The highest power factor is sought among the dopings of 10¹⁷ to 10²¹ per cm³ that give the coefficient the carriers' own sign, and leave the Fermi level within 0.5 eV of the gap.", "Doping only moves the Fermi level in the static crystal's bands, which is crude at 10²¹ per cm³. Phonon drag and polarons are left out, and whether the crystal can be so doped or so heated isn't calculated."], "caution": "Some of these results are doubtful; see the notes after them.", "values": {"net_doping_per_cm3": [1e+18, 1e+19, 1e+20, 1e+21], "seebeck_coefficient_microvolt_per_K": {"300 K": [-183, -59, null, null], "600 K": [-273, -112, null, null], "900 K": [-331, -157, null, null]}, "seebeck_coefficient_with_scattering_by_density_of_states_microvolt_per_K": {"300 K": [-134, -24, null, null], "600 K": [-212, -57, null, null], "900 K": [-262, -89, null, null]}, "seebeck_coefficient_by_axis_microvolt_per_K": {"a": {"300 K": [-183, -59, null, null], "600 K": [-273, -113, null, null], "900 K": [-332, -160, null, null]}, "c": {"300 K": [-183, -58, null, null], "600 K": [-272, -110, null, null], "900 K": [-328, -152, null, null]}}, "conductivity_over_relaxation_time_1e18_per_ohm_m_s": {"300 K": [0.31, 2.5, null, null], "600 K": [0.27, 2.3, null, null], "900 K": [0.24, 2.1, null, null]}, "conductivity_over_relaxation_time_by_axis_1e18_per_ohm_m_s": {"a": {"300 K": [0.31, 2.5, null, null], "600 K": [0.27, 2.3, null, null], "900 K": [0.24, 2.2, null, null]}, "c": {"300 K": [0.3, 2.4, null, null], "600 K": [0.27, 2.3, null, null], "900 K": [0.24, 2.1, null, null]}}, "undoped_seebeck_coefficient_microvolt_per_K": {"600 K": -602, "900 K": -394}, "undoped_seebeck_coefficient_with_scattering_by_density_of_states_microvolt_per_K": {"600 K": -732, "900 K": -479}, "undoped_seebeck_coefficient_by_axis_microvolt_per_K": {"a": {"600 K": -537, "900 K": -356}, "c": {"600 K": -750, "900 K": -481}}, "undoped_conductivity_over_relaxation_time_1e18_per_ohm_m_s": {"600 K": 0.00064, "900 K": 0.02}, "undoped_conductivity_over_relaxation_time_by_axis_1e18_per_ohm_m_s": {"a": {"600 K": 0.00067, "900 K": 0.021}, "c": {"600 K": 0.00058, "900 K": 0.019}}, "undoped_carriers_of_each_sign_per_cm3": {"600 K": 2100000000000000.0, "900 K": 7.4e+16}, "fermi_level_above_the_conduction_band_bottom_eV": {"300 K": [0.03, 0.17, null, null], "600 K": [-0.02, 0.16, null, null], "900 K": [-0.1, 0.12, null, null]}, "conductivity_mass_in_electron_masses": {"300 K": [0.092, 0.11, null, null], "600 K": [0.1, 0.12, null, null], "900 K": [0.12, 0.13, null, null]}, "seebeck_mass_in_electron_masses": {"300 K": [0.083, 0.092, null, null], "600 K": [0.088, 0.096, null, null], "900 K": [0.094, 0.1, null, null]}, "highest_power_factor_over_relaxation_time_1e10_W_per_m_K2_s": {"300 K": 1.1, "600 K": 3.0, "900 K": 5.3}, "doping_at_that_power_factor_per_cm3": {"300 K": 2e+18, "600 K": 7e+18, "900 K": 1e+19}, "seebeck_coefficient_at_that_power_factor_microvolt_per_K": {"300 K": -134, "600 K": -136, "900 K": -136}, "gap_of_these_bands_eV": 0.88}, "structure": {"cell": {"a": 4.178, "c": 51.618}, "sites": [["Cd", "3a", 0, 0, 0], ["In", "3a", 0, 0, 0.1957], ["In", "3a", 0, 0, 0.3977], ["In", "3a", 0, 0, 0.5945], ["In", "3a", 0, 0, 0.7967], ["P", "3a", 0, 0, 0.0484], ["P", "3a", 0, 0, 0.2455], ["P", "3a", 0, 0, 0.4475], ["P", "3a", 0, 0, 0.8464], ["Se", "3a", 0, 0, 0.645]], "relaxed_in": "r²SCAN+rVV10", "starting_structure": "a calculated one, made by putting other elements into a structure from the Materials Project or the Crystallography Open Database and relaxing it with the learned potential PET-OMat"}, "ground_state": {"method": "r²SCAN+rVV10", "program": "dft", "energy_above_hull_meV_per_atom": 11, "magnetic_order": "none"}, "notes_on_the_results": {"notes": ["The bands have a gap of 0.88 eV, against a gap of 0.92 eV without spin–orbit coupling.", "The sums count the calculated bands' states within 1.2 eV of the band edges, with BoltzTraP2's limit on the Fermi function's argument (fd._FD_XMAX) set to 60. For the second set, our script finds the mean squared velocity at each energy in bins of 0.005 meV, on up to eight randomly shifted k-meshes.", "BoltzTraP2 interpolated the bands from 662 k-points that symmetry leaves distinct, and misses further points near the edges by about 1 meV. The crystal's lattice planes lie up to 17.2 Å apart, so each k-point near a band edge was put on a line of 16 across the zone, at right angles to those planes. As a check, the sums were repeated with lines of half as many, and with a Fourier series that is smoother from one line to the next, each time with other random shifts. That changes the given tables of Seebeck coefficients and conductivities by 1% or less, with a coefficient's size taken as at least 86 μV/K and at most 500.", "The undoped values hang on the gap, and the coefficient above all on the assumption that electrons and holes have the same relaxation time. At 600 and 900 K they hold only for a perfect crystal, since a real one's defects can outnumber so few carriers. At 300 K so few carriers cross the gap that they aren't given.", "A null Seebeck coefficient at one doping is where the Fermi level would lie over 0.5 eV beyond the gap, which wasn't calculated.", "The remaining notes are on the crystal's structure and ground state.", "At its size, the gap in r²SCAN+rVV10 is typically 20 to 40% too narrow, by our tests, and can be under half the real one."]}, "run_times": {"this_property": ["r²SCAN single point, 2 runs (10 atoms): 10 s (49 k-points) and 15 s (196 k-points) on 4 vCPUs.", "r²SCAN single point with band energies, 2 runs (10 atoms, 121 k-points): 14 s (bands at 3 k-points) and 24 s (bands at 72 k-points) on 4 vCPUs (AMD EPYC).", "r²SCAN+SOC single point with band energies, 7 runs (10 atoms, 100 k-points): from 15 s (bands at 12 k-points) to 4.4 min (bands at 190 k-points) on 16 vCPUs, summing to 13 min.", "BoltzTraP2, band interpolation and Boltzmann transport, 3 runs (10 atoms, 28 bands): from 56 s (342 irreducible k-points) to 68 s (662 irreducible k-points) on 4 vCPUs (AMD EPYC), summing to 3.1 min.", "Together these used 3.8 vCPU-hours."]}}